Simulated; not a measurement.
{"formula": "KNiInCl6", "space_group": "P312", "property": "magnetic ground state among collinear orders", "method": {"name": "r²SCAN+U+rVV10 (U = 2.4 eV on Ni)", "program": "dft", "known_error": "On oxides and halides with a U in our tests, it told rightly whether a magnet has a net moment or is an antiferromagnet in 158 of 184, missed measured ordered moments by 0.3 μB on average, and gave an order to 10 of 11 that really have none. Its competing phases and elements may have used any of our builds. Put on one zero, their energies agreed within 0.13 meV per atom in nine of ten, but about one magnetic run in fifty ended in another state."}, "notes": ["The moments are spins alone, and a site's is that within a sphere whose radius is about 0.4 of its atom's shortest bond.", "In our tests on five chlorides and bromides, the gap in r²SCAN with a U was up to 1.5 eV too narrow."], "caution": "Some of these results are doubtful; see the notes after them.", "values": {"magnetic_order": "ferromagnetic", "kind_of_order_is_decided_in_this_method": false, "net_moment_μB_per_formula_unit": 2.0, "magnetisation_T": 0.097, "site_moments_μB": {"Ni": 1.69, "Cl": 0.04}, "list_of_orders": [{"order": "spins opposed in none of the Ni–Ni pairs at 6.38 Å and all at 6.80 Å", "energy_meV_per_magnetic_atom": -0.1}, {"order": "spins opposed in 2/3 of the Ni–Ni pairs at 6.38 Å and none at 6.80 Å", "energy_meV_per_magnetic_atom": -0.1}, {"order": "spins opposed in 2/3 of the Ni–Ni pairs at 6.38 Å and all at 6.80 Å", "energy_meV_per_magnetic_atom": -0.1}, {"order": "parallel spins", "energy_meV_per_magnetic_atom": 0}]}, "structure": {"cell": {"a": 6.38, "c": 6.803}, "sites": [["K", "1a", 0, 0, 0], ["Ni", "1d", "1/3", "2/3", 0.5], ["In", "1f", "2/3", "1/3", 0.5], ["Cl", "6l", 0.0128, 0.3729, 0.7069]], "relaxed_in": "r²SCAN+U+rVV10 (U = 2.4 eV on Ni)", "starting_structure": "a calculated one from the Alexandria database"}, "ground_state": {"method": "r²SCAN+U+rVV10", "program": "dft", "energy_above_hull_meV_per_atom": 12}, "notes_on_the_results": {"notes": ["By their coarse meshes of k-points, the list's energies can be several meV off.", "The lowest orders that were compared lie within 1 meV per magnetic atom of each other, so in this method the crystal would order only below about 10 K, if at all, unless other pairs of spins couple more strongly.", "The magnetic order is undecided, since the lowest states are too close to rank with confidence. One of them has opposed spins and no net moment, and the values are for another.", "No state is clearly lower than this one, of those found from five collinear starts. The list's distances and energies, per Ni, are from rougher runs with fewer k-points, on the structure relaxed from parallel spins. With the full k-points, and relaxed only where that promised a gain, the best other state lies 0.1 meV per Ni lower. That is so slight that parallel spins are shown by convention. In the rougher runs, an opposed order at −0.1 meV per Ni has a gap in r²SCAN+U+rVV10 that is 0.07 eV wider than parallel spins'. The list leaves out the state without moments, which lies at +2398."]}}